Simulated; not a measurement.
{"formula": "YSi", "space_group": "Pnma", "property": "electric field gradients and quadrupole couplings", "method": {"name": "r²SCAN", "program": "dft", "known_error": "In our tests on 74 crystals, 83 quadrupole couplings of various elements lay typically 10% from the measured ones, and within 25% four times in five, though small ones can be far off."}, "notes": ["The gradients are for atoms at rest. Vzz is the tensor's principal value of largest size."], "caution": "Some of these results are doubtful; see the notes after them.", "structure": {"cell": {"a": 7.922, "b": 3.841, "c": 5.707}, "sites": [["Y", "4c", 0.1793, 0.25, 0.115], ["Si", "4c", 0.0375, 0.25, 0.6277]], "relaxed_in": "r²SCAN", "starting_structure": "a calculated one from the Alexandria database"}, "values": {"sites": {"Y": {"Vzz_1e21_V_per_m2": -1.98, "asymmetry": 0.18}, "Si": {"Vzz_1e21_V_per_m2": -2.83, "asymmetry": 0.56, "Vzz_axis": "at 88° to its shortest bond (to Si)"}}}, "ground_state": {"method": "r²SCAN", "program": "dft", "energy_above_hull_meV_per_atom": 0, "magnetic_order": "none"}, "notes_on_the_results": {"notes": ["By Löwdin's projections, Si's p orbital along the axis of Vzz holds 1.15 electrons, and the two across it 0.96 each on average. These counts move charge from anions to cations, so they compare only between sites with like neighbours, and to about 0.03 electron. In our tests an imbalance of under 0.2 electron followed the gradient poorly.", "At Y, a coarser mesh of k-points may change the gradient by up to a quarter, or by 0.04 × 10²¹ V/m² where it is small."]}, "run_times": {"this_property": ["r²SCAN single point with electric field gradients, 2 runs (8 atoms): 5 s (1,056 k-points) and 10 s (2,288 k-points) on 16 vCPUs (AMD EPYC).", "r²SCAN single point (8 atoms, 540 k-points): 17 s on 4 vCPUs (AMD EPYC).", "Together these used 5.1 vCPU-minutes."]}}